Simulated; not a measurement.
{"formula": "Fe3Al", "space_group": "R-3m", "property": "electric field gradients and quadrupole couplings", "method": {"name": "r²SCAN", "program": "dft", "known_error": "In our tests on 74 crystals, none a known magnet or with a U, 83 quadrupole couplings lay typically 10% from the measured ones, but small ones can be far off, and in four salts with nearly degenerate d orbitals Fe's Mössbauer splittings were mostly 1.6 to 3 times too large."}, "notes": ["The gradients are for atoms at rest. Vzz is the tensor's principal value of largest size. A coupling is the size of eQVzz/h, for the isotope's tabulated quadrupole moment Q (Stone, IAEA, INDC(NDS)-0833, 2021).", "The gradients are those of the magnetic state, whose order, uneven filling of the orbitals or slight distortion can give a site a gradient or an asymmetry that the structure's symmetry forbids. Where it makes a site's atoms differ, the largest is given. An NQR line leaves out the hyperfine field of that order, which would split it.", "The remaining notes are on the crystal's structure and ground state.", "r²SCAN puts the magnetic metals Cr, Fe and Co too low in energy beside many of their compounds, so one that has been made can seem unstable, most of all where that element is among its competing phases.", "r²SCAN can give a metal moments that are too large, or that the real one lacks, and can choose the wrong order."], "caution": "Some of these results are doubtful; see the notes after them.", "values": {"sites": {"Fe": {"Vzz_1e21_V_per_m2": 5.6, "asymmetry": 0.22}, "Al": {"Vzz_1e21_V_per_m2": 1.06, "asymmetry": 0.0, "Vzz_axis": "along c (towards a neighbouring Al)", "isotope": "27Al", "quadrupole_coupling_size_MHz": 3.77, "highest_NQR_line_MHz": 1.13}}}, "structure": {"cell": {"a": 8.214, "c": 2.521}, "sites": [["Fe", "9d", 0.5, 0, 0.5], ["Al", "3b", 0, 0, 0.5]], "relaxed_in": "r²SCAN", "starting_structure": "a calculated one from the Alexandria database"}, "ground_state": {"method": "r²SCAN", "program": "dft", "energy_above_hull_meV_per_atom": 56, "magnetic_order": "ferromagnetic"}, "notes_on_the_results": {"notes": ["By Löwdin's projections, Al's p orbital along the axis of Vzz holds 0.82 electrons, and the two across it 0.98 each on average. These counts move charge from anions to cations, so they compare only between sites with like neighbours, and to about 0.03 electron. In our tests an imbalance of under 0.2 electron followed the gradient poorly.", "At Fe, a coarser mesh of k-points may change the gradient by up to a quarter, or by 0.04 × 10²¹ V/m² where it is small.", "The remaining notes are on the crystal's structure and ground state.", "The crystal lies 56 meV per atom above another structure of this formula, one from our own calculations in space group R-3m too but with its atoms arranged differently.", "Another structure of this formula, one from the Materials Project in space group Fm-3m, lies 10 meV per atom below the crystal."]}, "run_times": {"this_property": ["r²SCAN single point with electric field gradients, 2 runs (4 atoms, spin-polarised): 76 s (8,192 k-points) and 90 s (21,296 k-points) on 16 vCPUs (Intel Xeon).", "r²SCAN single point (4 atoms, 4,394 k-points, spin-polarised): 2.4 min on 4 vCPUs (Intel Xeon).", "Together these used 54 vCPU-minutes."]}}